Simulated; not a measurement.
{"formula": "Ba2FeGe2O7", "space_group": "P-42_1m", "property": "shifts of the vibrations at Γ with pressure", "method": {"name": "harmonic modes at Γ, from force constants by displacements in r²SCAN+U, in cells with 2% less and more volume, with the shape and atoms relaxed, in the same magnetic order", "program": "The DFT code, with our own scripts for the modes and their slopes", "known_error": "We haven't tested a magnet's slopes against measurement, but in 14 insulators without moments, half of 62 measured slopes, all under 10 cm⁻¹ per GPa, were met within 0.4."}, "notes": ["A Grüneisen parameter is −d ln ν/d ln V, and a slope is that times the frequency over the bulk modulus, both at zero pressure and 0 K.", "In our tests, two codes' Grüneisen parameters differed by up to 0.15 for lines above 170 cm⁻¹, and mostly by up to 0.4 for those from 90 to 150, and none under 90 was compared. For a line near 90 cm⁻¹ that pressure softens fast, they were −5.9 and −4.4.", "Polar modes are taken at their transverse frequencies.", "The remaining notes are on the crystal's structure and ground state.", "In our tests on oxides, the gap in r²SCAN with a U missed measured ones by 0.5 eV on average, and was about as often too wide as too narrow.", "r²SCAN+U can choose the wrong magnetic order, or give one to a crystal that really has none."], "caution": "The crystal's structure or ground state is in some doubt; see the notes after the results.", "values": {"highest_mode_slope_cm-1_per_GPa": 8.9, "highest_mode_gruneisen_parameter": 0.85, "least_gruneisen_parameter_of_modes_from_50_cm-1": -1.0, "modes": [{"frequency_cm-1": 51, "symmetry": "B1", "allowed_in": "Raman", "gruneisen_parameter": 1.2, "slope_cm-1_per_GPa": 0.8, "kinetic_energy_and_motion": "Ba 91%"}, {"frequency_cm-1": 61, "symmetry": "E", "allowed_in": "Raman and infrared", "gruneisen_parameter": 2.3, "slope_cm-1_per_GPa": 1.8, "kinetic_energy_and_motion": "Ba 53%, O 29%"}, {"frequency_cm-1": 83, "symmetry": "A2", "allowed_in": "neither Raman nor infrared", "gruneisen_parameter": 3.9, "slope_cm-1_per_GPa": 4.0, "kinetic_energy_and_motion": "Ba 84%"}, {"frequency_cm-1": 87, "symmetry": "E", "allowed_in": "Raman and infrared", "gruneisen_parameter": 2.4, "slope_cm-1_per_GPa": 2.6, "kinetic_energy_and_motion": "Ba 63%, Ge 19%"}, {"frequency_cm-1": 89, "symmetry": "A1", "allowed_in": "Raman", "gruneisen_parameter": 1.8, "slope_cm-1_per_GPa": 2.0, "kinetic_energy_and_motion": "Ba 98%"}, {"frequency_cm-1": 100, "symmetry": "E", "allowed_in": "Raman and infrared", "gruneisen_parameter": 1.2, "slope_cm-1_per_GPa": 1.5, "kinetic_energy_and_motion": "Ba 47%, O 21%, Ge 20%"}, {"frequency_cm-1": 103, "symmetry": "B1", "allowed_in": "Raman", "gruneisen_parameter": -1.0, "slope_cm-1_per_GPa": -1.3, "kinetic_energy_and_motion": "Fe 72%"}, {"frequency_cm-1": 103, "symmetry": "A1", "allowed_in": "Raman", "gruneisen_parameter": 1.1, "slope_cm-1_per_GPa": 1.4, "kinetic_energy_and_motion": "Ba 84%"}, {"frequency_cm-1": 110, "symmetry": "E", "allowed_in": "Raman and infrared", "gruneisen_parameter": 0.7, "slope_cm-1_per_GPa": 0.9, "kinetic_energy_and_motion": "Ba 42%, Ge 31%, Fe 16%"}, {"frequency_cm-1": 115, "symmetry": "A2", "allowed_in": "neither Raman nor infrared", "gruneisen_parameter": -0.1, "slope_cm-1_per_GPa": -0.1, "kinetic_energy_and_motion": "O 49%, Ge 38%; turns Ge₂O₇ groups"}, {"frequency_cm-1": 119, "symmetry": "B2", "allowed_in": "Raman and infrared", "gruneisen_parameter": 0.2, "slope_cm-1_per_GPa": 0.3, "kinetic_energy_and_motion": "Fe 64%, Ba 27%"}, {"frequency_cm-1": 120, "symmetry": "B1", "allowed_in": "Raman", "gruneisen_parameter": 1.3, "slope_cm-1_per_GPa": 1.9, "kinetic_energy_and_motion": "O 58%, Ge 32%"}, {"frequency_cm-1": 137, "symmetry": "A1", "allowed_in": "Raman", "gruneisen_parameter": 1.3, "slope_cm-1_per_GPa": 2.2, "kinetic_energy_and_motion": "Ge 60%, O 36%; shifts Ge₂O₇ groups"}, {"frequency_cm-1": 141, "symmetry": "B2", "allowed_in": "Raman and infrared", "gruneisen_parameter": 1.0, "slope_cm-1_per_GPa": 1.8, "kinetic_energy_and_motion": "Ba 60%, Fe 16%, Ge 15%"}, {"frequency_cm-1": 143, "symmetry": "E", "allowed_in": "Raman and infrared", "gruneisen_parameter": 1.2, "slope_cm-1_per_GPa": 2.1, "kinetic_energy_and_motion": "O 69%; bends Ge₂O₇ groups"}, {"frequency_cm-1": 150, "symmetry": "B2", "allowed_in": "Raman and infrared", "gruneisen_parameter": 2.0, "slope_cm-1_per_GPa": 3.6, "kinetic_energy_and_motion": "Ba 62%, Ge 19%, O 18%"}, {"frequency_cm-1": 150, "symmetry": "E", "allowed_in": "Raman and infrared", "gruneisen_parameter": 1.5, "slope_cm-1_per_GPa": 2.8, "kinetic_energy_and_motion": "Ge 39%, O 33%, Ba 27%; turns Ge₂O₇ groups"}, {"frequency_cm-1": 177, "symmetry": "E", "allowed_in": "Raman and infrared", "gruneisen_parameter": 1.0, "slope_cm-1_per_GPa": 2.2, "kinetic_energy_and_motion": "O 58%, Fe 29%"}, {"frequency_cm-1": 197, "symmetry": "A2", "allowed_in": "neither Raman nor infrared", "gruneisen_parameter": 1.1, "slope_cm-1_per_GPa": 2.7, "kinetic_energy_and_motion": "O 97%; bends Ge₂O₇ groups"}, {"frequency_cm-1": 197, "symmetry": "A1", "allowed_in": "Raman", "gruneisen_parameter": 1.92, "slope_cm-1_per_GPa": 4.7, "kinetic_energy_and_motion": "O 53%, Ge 34%; bends Ge₂O₇ groups"}, {"frequency_cm-1": 213, "symmetry": "B1", "allowed_in": "Raman", "gruneisen_parameter": 0.5, "slope_cm-1_per_GPa": 1.3, "kinetic_energy_and_motion": "O 99%; bends Ge₂O₇ groups"}, {"frequency_cm-1": 220, "symmetry": "B2", "allowed_in": "Raman and infrared", "gruneisen_parameter": 1.05, "slope_cm-1_per_GPa": 2.9, "kinetic_energy_and_motion": "O 50%, Ge 49%; bends Ge₂O₇ groups"}, {"frequency_cm-1": 220, "symmetry": "E", "allowed_in": "Raman and infrared", "gruneisen_parameter": 0.81, "slope_cm-1_per_GPa": 2.2, "kinetic_energy_and_motion": "Fe 60%, O 23%"}, {"frequency_cm-1": 235, "symmetry": "A1", "allowed_in": "Raman", "gruneisen_parameter": 0.78, "slope_cm-1_per_GPa": 2.3, "kinetic_energy_and_motion": "O 98%; bends Ge₂O₇ groups"}, {"frequency_cm-1": 248, "symmetry": "E", "allowed_in": "Raman and infrared", "gruneisen_parameter": 1.04, "slope_cm-1_per_GPa": 3.2, "kinetic_energy_and_motion": "O 88%; bends Ge₂O₇ groups"}, {"frequency_cm-1": 267, "symmetry": "B2", "allowed_in": "Raman and infrared", "gruneisen_parameter": 0.68, "slope_cm-1_per_GPa": 2.3, "kinetic_energy_and_motion": "O 85%; bends Ge₂O₇ groups"}, {"frequency_cm-1": 268, "symmetry": "E", "allowed_in": "Raman and infrared", "gruneisen_parameter": 0.59, "slope_cm-1_per_GPa": 1.9, "kinetic_energy_and_motion": "O 73%, Fe 22%; bends Ge₂O₇ groups"}, {"frequency_cm-1": 297, "symmetry": "B1", "allowed_in": "Raman", "gruneisen_parameter": 0.0, "slope_cm-1_per_GPa": 0.0, "kinetic_energy_and_motion": "O 65%, Ge 34%; bends Ge₂O₇ groups"}, {"frequency_cm-1": 299, "symmetry": "A2", "allowed_in": "neither Raman nor infrared", "gruneisen_parameter": 0.25, "slope_cm-1_per_GPa": 0.9, "kinetic_energy_and_motion": "O 59%, Ge 40%; bends Ge₂O₇ groups"}, {"frequency_cm-1": 307, "symmetry": "E", "allowed_in": "Raman and infrared", "gruneisen_parameter": 0.42, "slope_cm-1_per_GPa": 1.6, "kinetic_energy_and_motion": "O 75%, Ge 24%; bends Ge₂O₇ groups"}, {"frequency_cm-1": 344, "symmetry": "B1", "allowed_in": "Raman", "gruneisen_parameter": 1.7, "slope_cm-1_per_GPa": 7.3, "kinetic_energy_and_motion": "O 82%; bends Ge₂O₇ groups"}, {"frequency_cm-1": 359, "symmetry": "A1", "allowed_in": "Raman", "gruneisen_parameter": 0.36, "slope_cm-1_per_GPa": 1.6, "kinetic_energy_and_motion": "O 68%, Ge 32%; bends Ge₂O₇ groups"}, {"frequency_cm-1": 388, "symmetry": "E", "allowed_in": "Raman and infrared", "gruneisen_parameter": 0.72, "slope_cm-1_per_GPa": 3.5, "kinetic_energy_and_motion": "O 92%; bends Ge₂O₇ groups"}, {"frequency_cm-1": 391, "symmetry": "B2", "allowed_in": "Raman and infrared", "gruneisen_parameter": 0.8, "slope_cm-1_per_GPa": 3.9, "kinetic_energy_and_motion": "O 91%; bends Ge₂O₇ groups"}, {"frequency_cm-1": 411, "symmetry": "A2", "allowed_in": "neither Raman nor infrared", "gruneisen_parameter": 1.15, "slope_cm-1_per_GPa": 5.9, "kinetic_energy_and_motion": "O 98%; bends Ge₂O₇ groups"}, {"frequency_cm-1": 414, "symmetry": "E", "allowed_in": "Raman and infrared", "gruneisen_parameter": 1.32, "slope_cm-1_per_GPa": 6.8, "kinetic_energy_and_motion": "O 69%, Fe 20%; stretches Fe–O"}, {"frequency_cm-1": 435, "symmetry": "A1", "allowed_in": "Raman", "gruneisen_parameter": 0.94, "slope_cm-1_per_GPa": 5.1, "kinetic_energy_and_motion": "O 81%, Ge 19%"}, {"frequency_cm-1": 439, "symmetry": "B2", "allowed_in": "Raman and infrared", "gruneisen_parameter": 0.7, "slope_cm-1_per_GPa": 3.8, "kinetic_energy_and_motion": "O 72%, Ge 24%; bends Ge₂O₇ groups"}, {"frequency_cm-1": 463, "symmetry": "E", "allowed_in": "Raman and infrared", "gruneisen_parameter": 1.04, "slope_cm-1_per_GPa": 6.0, "kinetic_energy_and_motion": "O 76%; bends Ge₂O₇ groups"}, {"frequency_cm-1": 483, "symmetry": "B2", "allowed_in": "Raman and infrared", "gruneisen_parameter": 0.56, "slope_cm-1_per_GPa": 3.4, "kinetic_energy_and_motion": "O 72%, Ge 27%; stretches Ge–O symmetrically"}, {"frequency_cm-1": 493, "symmetry": "A1", "allowed_in": "Raman", "gruneisen_parameter": 0.63, "slope_cm-1_per_GPa": 3.9, "kinetic_energy_and_motion": "O 78%, Ge 22%; stretches Ge–O symmetrically"}, {"frequency_cm-1": 698, "symmetry": "E", "allowed_in": "Raman and infrared", "gruneisen_parameter": 0.64, "slope_cm-1_per_GPa": 5.6, "kinetic_energy_and_motion": "O 91%; stretches Ge–O"}, {"frequency_cm-1": 705, "symmetry": "E", "allowed_in": "Raman and infrared", "gruneisen_parameter": 0.56, "slope_cm-1_per_GPa": 5.0, "kinetic_energy_and_motion": "O 82%, Ge 18%; stretches Ge–O antisymmetrically"}, {"frequency_cm-1": 709, "symmetry": "B1", "allowed_in": "Raman", "gruneisen_parameter": 0.57, "slope_cm-1_per_GPa": 5.1, "kinetic_energy_and_motion": "O 84%, Ge 16%; stretches Ge–O antisymmetrically"}, {"frequency_cm-1": 758, "symmetry": "B2", "allowed_in": "Raman and infrared", "gruneisen_parameter": 0.47, "slope_cm-1_per_GPa": 4.4, "kinetic_energy_and_motion": "O 95%; stretches Ge–O symmetrically"}, {"frequency_cm-1": 758, "symmetry": "E", "allowed_in": "Raman and infrared", "gruneisen_parameter": 0.62, "slope_cm-1_per_GPa": 5.9, "kinetic_energy_and_motion": "O 82%, Ge 18%; stretches Ge–O antisymmetrically"}, {"frequency_cm-1": 761, "symmetry": "B2", "allowed_in": "Raman and infrared", "gruneisen_parameter": 0.6, "slope_cm-1_per_GPa": 5.7, "kinetic_energy_and_motion": "O 80%, Ge 20%; stretches Ge–O antisymmetrically"}, {"frequency_cm-1": 763, "symmetry": "A1", "allowed_in": "Raman", "gruneisen_parameter": 0.47, "slope_cm-1_per_GPa": 4.5, "kinetic_energy_and_motion": "O 95%; stretches Ge–O symmetrically"}, {"frequency_cm-1": 777, "symmetry": "A2", "allowed_in": "neither Raman nor infrared", "gruneisen_parameter": 0.48, "slope_cm-1_per_GPa": 4.7, "kinetic_energy_and_motion": "O 84%, Ge 16%; stretches Ge–O antisymmetrically"}, {"frequency_cm-1": 779, "symmetry": "A1", "allowed_in": "Raman", "gruneisen_parameter": 0.57, "slope_cm-1_per_GPa": 5.6, "kinetic_energy_and_motion": "O 83%, Ge 17%; stretches Ge–O antisymmetrically"}, {"frequency_cm-1": 835, "symmetry": "E", "allowed_in": "Raman and infrared", "gruneisen_parameter": 0.85, "slope_cm-1_per_GPa": 8.9, "kinetic_energy_and_motion": "O 96%; stretches Ge–O antisymmetrically"}], "bulk_modulus_GPa": 80, "percent_change_of_axes_for_1_percent_of_volume": {"a": 0.29, "c": 0.42}}, "structure": {"cell": {"a": 8.516, "c": 5.493}, "sites": [["Ba", "4e", 0.1662, 0.6662, 0.4921], ["Fe", "2a", 0, 0, 0], ["Ge", "4e", 0.3615, 0.8615, 0.0351], ["O", "2c", 0, 0.5, 0.8419], ["O", "4e", 0.3642, 0.8642, 0.7209], ["O", "8f", 0.0793, 0.1879, 0.8187]], "relaxed_in": "r²SCAN+U (U = 2.5 eV on Fe)", "starting_structure": "a calculated one from the Materials Project"}, "ground_state": {"method": "r²SCAN+U", "program": "dft", "energy_above_hull_meV_per_atom": 0, "magnetic_order": "antiferromagnetic"}, "notes_on_the_results": {"notes": ["A separate calculation of its harmonic spectrum, by frozen waves, found no imaginary mode at its own wavevectors.", "The remaining notes are on the crystal's structure and ground state.", "The lowest calculated mixture of competing phases rests on the fitted energy of Fe, with which that metal's compounds are usually off by 0.1 eV for each of its atoms, and seldom by over 0.3. Alloys and other metal-rich compounds of Fe are left out in r²SCAN+U, and one of them might lower the mixture."]}, "run_times": {"this_property": ["r²SCAN+U relaxation in a fixed cell, 5 runs (24 atoms, 90 k-points, spin-polarised): from 35 s (2 steps) to 73 s (5 steps) on 16 vCPUs (AMD EPYC), summing to 4.6 min.", "r²SCAN+U finite-difference Γ-point phonons with their ground state, 3 runs (24 atoms, 54 k-points, spin-polarised): 13 to 28 min each on 16 vCPUs, summing to 61 min.", "Together these used 17 vCPU-hours."]}}